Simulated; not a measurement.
{"formula": "TbRh2Si2", "space_group": "I4/mmm", "property": "surface energy and work function", "of": {"face": "(1 0 1)", "termination": "half a plane of Tb, with Rh at 0.94 Å beneath it as cut"}, "method": {"name": "r²SCAN on a slab", "program": "our DFT code", "known_error": "In our r²SCAN tests, work functions were 0.2 eV too low on average and up to 0.7 (37 faces of 16 crystals), and five elements' mean surface energies within 21% of measurement; compounds' are untested."}, "notes": ["The surface stress is rough: in our test on one face of a metal, it went from 0.8 to 1.9 N/m with the mesh and the thickness.", "The cut leaves half of one plane on each side, and a face that ends in a whole plane can have very different values.", "The cut breaks 18.4 Tb–Rh (3.21 Å), 18.4 Tb–Si (3.11 Å), 9.2 Rh–Rh (2.86 Å) and 9.2 Rh–Si (2.39 Å) bonds per nm², for the two new faces together.", "The slab is bare and stoichiometric. A learned potential (PET-OMat) chose its cut and starting positions, from which r²SCAN relaxed it. A reconstruction may have been missed, and no other thickness was tried.", "The remaining notes are on the crystal's structure and ground state.", "Tb is calculated as trivalent, with its 4f electrons held in the core, so their moment and levels are left out. Its PAW file is pslibrary's, regenerated with an added f projector that was set by agreement with VASP."], "structure": {"cell": {"a": 4.041, "c": 9.962}, "sites": [["Tb", "2a", 0, 0, 0], ["Rh", "4d", 0, 0.5, 0.25], ["Si", "4e", 0, 0, 0.3774]], "relaxed_in": "r²SCAN", "starting_structure": "a measured one from the Crystallography Open Database", "slab": {"atoms": 40, "thickness_A": 15.0, "surface_cell": {"a": 4.04, "b": 10.75, "gamma": 90.0}}}, "values": {"surface_energy_J_per_m2": 2.11, "work_function_eV": 3.48, "tensile_surface_stress_averaged_over_directions_N_per_m": 0.4, "outer_atoms_move_out_from_slab_middle_A": {"Tb": -0.25}}, "ground_state": {"method": "r²SCAN", "program": "our DFT code", "energy_above_hull_meV_per_atom": 0, "magnetic_order_without_4f_moments": "none"}, "notes_on_the_results": {"notes": ["Another cut of this face gives 2.09 J/m², as the mean of its two sides."]}, "run_times": {"this_property": ["The learned potential PET-OMat, first guess at the structure, which DFT may not use (5 atoms): 16 s on 4 vCPUs (AMD EPYC).", "The learned potential PET-OMat, screening and relaxations of candidate slabs, 3 runs (at most 112 atoms): from 38 s (1 face) to 1.9 min (13 faces) on 16 vCPUs (AMD EPYC), summing to 3.5 min.", "Our DFT code, r²SCAN relaxation in a fixed cell, 5 runs (cell with vacuum): from 21 s (15 atoms, 81 k-points, 5 steps) to 62 s (40 atoms, 36 k-points, 6 steps) on 16 vCPUs (AMD EPYC), summing to 3.7 min.", "Our DFT code, r²SCAN single point, 4 runs: from 14 s (5 atoms, 14×14×14 k-mesh) to 64 s (5 atoms, 2,548 k-points) on 4 vCPUs (AMD EPYC), summing to 3.0 min.", "Our DFT code, r²SCAN single point, 6 runs: from 18 s (10 atoms, 1,372 k-points) to 63 s (30 atoms, 98 k-points, cell with vacuum) on 16 vCPUs (AMD EPYC), summing to 4.4 min.", "Together these used 3.3 vCPU-hours.", "These runs were for 5 cuts of its faces together."]}}